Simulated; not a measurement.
{"formula": "HfTi2TaN4", "space_group": "P2/m", "property": "orbital make-up of the electronic states", "method": {"name": "r²SCAN, with Löwdin's projections of the states", "program": "our DFT code", "known_error": "In our tests on 61 crystals, our DFT code and VASP agreed within 0.05 eV on a centre and 1 point on a share nine times in ten, but another choice of orbitals often changes a share by 10 to 60% of itself, and typically moves a centre by 0.1 eV, or by 0.3 for an early metal's d and 0.7 for a metal's p."}, "notes": ["Our DFT code projects the states on free atoms' orbitals, made orthogonal by Löwdin's method, and our own script averages over energy, so counts and shares are approximate.", "A shell's centre is the mean energy of the middle 80% of its filled states, over all its element's atoms, and its marks are the means around their 10% and 90% points. Its count includes its share of the bonds, so a formally empty shell has one too.", "What a shell has below the lowest energy that is counted, as in the 2s bands of N, O and F, is left out, so its count can be short.", "Energies are from the Fermi level, and states are counted down to −12 eV. A shell may have gaps between its marks, so its centre is a mean and needn't be a level. Weight in a distant band can pull a mark far out, and the centre too.", "Densities of states are of both spins, and are converged to about 5%, except beside narrow peaks and in dips. Those at the Fermi level are averaged over about 0.1 eV, so beside a steep edge they take in its tail.", "The rest of the states lies in shells that aren't named, such as most elements' outer s, or in no orbital, as between the atoms. Most metals' empty p shells aren't projected on, so their neighbours' counts and shares take in part of that weight.", "These states are calculated without spin–orbit coupling, which would split Hf 5d and Ta 5d."], "structure": {"cell": {"a": 5.327, "b": 3.083, "c": 5.34, "beta": 109.56}, "sites": [["Hf", "1a", 0, 0, 0], ["Ti", "1e", 0.5, 0.5, 0], ["Ti", "1g", 0.5, 0, 0.5], ["Ta", "1f", 0, 0.5, 0.5], ["N", "2m", 0.2578, 0, 0.7498], ["N", "2n", 0.2588, 0.5, 0.2554]], "relaxed_in": "r²SCAN", "starting_structure": "a calculated one from the Alexandria database"}, "values": {"filled_shells": {"Hf 5d": {"electrons_per_atom": 2.4, "centre_eV": -5.14, "lower_mark_eV": -7.9, "upper_mark_eV": -0.8}, "Ti 3d": {"electrons_per_atom": 2.5, "centre_eV": -3.82, "lower_mark_eV": -7.1, "upper_mark_eV": -0.3}, "Ta 5d": {"electrons_per_atom": 3.3, "centre_eV": -4.72, "lower_mark_eV": -7.8, "upper_mark_eV": -0.6}, "N 2p": {"electrons_per_atom": 4.2, "centre_eV": -5.99, "lower_mark_eV": -7.8, "upper_mark_eV": -3.9}}, "states_at_the_fermi_level_per_eV_per_atom": 0.41, "mean_states_per_eV_per_atom_in_ranges_from_the_fermi_level": {"−1.5 to 0 eV": 0.29, "−0.3 to 0 eV": 0.39, "0 to 0.3 eV": 0.44, "0 to 1.5 eV": 0.61}, "shares_at_the_fermi_level_percent": {"Ti 3d": 55, "Ta 5d": 18, "N 2p": 14, "Hf 5d": 9, "the rest": 3}, "states_at_the_fermi_level_per_eV_per_atom_of_its_element": {"Hf 5d": 0.3, "Ti 3d": 0.9, "Ta 5d": 0.6, "N 2p": 0.11}}, "ground_state": {"method": "r²SCAN", "program": "our DFT code", "energy_above_hull_meV_per_atom": 101, "magnetic_order": "none"}, "notes_on_the_results": {"notes": ["Within 1.5 eV of the Fermi level the density of states, per eV and atom and averaged over about 0.1 eV, is highest (1.09) at the upper end of that range. Within 1.5 eV of the Fermi level it is lowest (0.20) at the lower end of that range."]}, "run_times": {"this_property": ["Our DFT code, r²SCAN single point with density of states (8 atoms, 588 k-points, 3,549-point k-mesh for the density of states): 67 s on 16 vCPUs (Intel Xeon)."]}}